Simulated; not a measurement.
{"formula": "Ba2Mo2N5", "space_group": "C2/m", "property": "optical response and colour of a metal", "method": {"name": "r²SCAN", "program": "dft", "known_error": "In our tests on 21 metals, its reflectance near 633 nm missed the measured one by 4 percentage points in the median, but by 19 to 28 in copper, TiN and AuAl₂, and in an earlier test by 38 in VN."}, "notes": ["The spectrum is that of independent particles, without local fields or spin–orbit coupling. The free electrons' damping isn't calculated, but taken as 0.1 eV. The transitions between bands are smeared by 0.1 eV, and their lifetimes, which would smooth peaks and dips, are left out.", "A reflectance is a flat surface's at normal incidence, and the colour is that of its mirror reflection in daylight. They and ε are means over polarisations. The film is free-standing and has that mean ε, and the sunlight is AM1.5G. The sphere is far smaller than the wavelength, and a value for a range is a mean over photon energy. The dip is the lowest clear local minimum from 390 to 750 nm, and its place is only rough.", "The lowest plasmon is taken as the first energy at which ε₁ rises through zero with an ε₂ under 2, or under 5 if that zero is sharp. The strongest peak of energy loss can lie far higher."], "caution": "Some of these results are doubtful; see the notes after them.", "values": {"unscreened_plasma_energy_of_free_electrons_eV": 1.64, "least_unscreened_plasma_energy_over_polarisations_eV": 0.18, "polarisation_of_plasmon_and_onset": "in the direction in which the crystal conducts best", "lowest_plasmon_eV": 0.96, "interband_onset_eV": 1.4, "width_of_clear_window_above_plasmon_eV": 0.44, "reflectance_percent": {"450 nm": 27, "550 nm": 29, "633 nm": 30, "650 nm": 30}, "permittivity_at_633_nm": {"ε1": 8.8, "ε2": 5.7}, "dip_in_reflectance": {"wavelength_nm": 430, "reflectance_percent": 26}, "interband_ε2": {"0.5 eV": 0.0, "0.75 eV": 0.28, "1 eV": 1.3, "1.25 eV": 2.3, "1.5 eV": 3.0, "2 eV": 5.7, "3 eV": 3.8, "5 eV": 6.7}, "colour_CIELAB": {"L*": 61, "a*": 0, "b*": 3, "C*": 3}, "sunlight_absorbed_by_an_opaque_piece_percent": 71, "daylight_through_a_10_nm_film_percent": 59, "width_of_hyperbolic_range_eV": 0.59, "absorption_of_a_small_sphere_in_water_um2_per_um3": {"400 to 700 nm": 7.6, "700 to 1350 nm": 2.3}, "mean_interband_ε2_from_800_to_2500_nm": 1.4}, "structure": {"cell": {"a": 11.639, "b": 3.974, "c": 6.652, "beta": 100.83}, "sites": [["Ba", "4i", 0.4131, 0, 0.6843], ["Mo", "4i", 0.1491, 0, 0.8999], ["N", "2a", 0, 0, 0], ["N", "4i", 0.1231, 0, 0.6309], ["N", "4i", 0.3245, 0, 0.0221]], "relaxed_in": "r²SCAN", "starting_structure": "a guess, made by putting other elements into another crystal's structure, and relaxing or resizing it with learned potentials"}, "ground_state": {"method": "r²SCAN", "program": "dft", "energy_above_hull_meV_per_atom": 0, "magnetic_order": "none"}, "notes_on_the_results": {"notes": ["The free electrons' plasma energy is 1.64 eV (2.8 along b, 0.6 at 22° from a and 0.2 at 11° from c). The plasmon is given for light polarised in the direction in which the crystal conducts best. With the transitions between bands, the lowest plasmon lies at 0.96 eV, where that polarisation's ε₁ rises through zero and ε₂, with the free electrons' part, is 1.1.", "Up to 8 eV, the mean ε₂ of the transitions between bands has local peaks of 5.7 at 2.0 eV, 9.4 at 3.9 eV and 6.7 at 6.2 eV. For light polarised in the direction in which the crystal conducts best, the ε₂ of the transitions between bands first reaches 1 at 1.40 eV. It stays under 1 from the plasmon up to 1.40 eV, which is a clear window of 0.44 eV.", "At 633 nm, by axis, ε is 6.6 + 2.2i along b, 9.4 + 11i at 39° from c and 10 + 3.6i at 49° from a. Depending on the polarisation, the reflectance runs from 21 to 42%, a contrast of 21 points.", "Between 0.5 and 5 eV, a small sphere of it in water absorbs with its most prominent peak at 0.81 eV, where its cross-section for each volume is 19 μm² per μm³ and ε is −3.5 + 1.5i for the polarisation that absorbs most. By 5 eV that cross-section has risen further, to 36. The sphere's plasmon needs ε₁ near −3.5 and a small ε₂.", "From 0.3 eV, the lowest energy that is looked at, to 0.89 eV the crystal is hyperbolic: ε₁ is negative for one polarisation and positive for another, and in both larger in size than ε₂. The loss matters least at 0.56 eV, where ε is −16 + 4.3i along b and 8.3 + 0.09i at 27° from c. Its upper end is set by the negative ε₁, and just beyond it ε is −1.2 + 1.2i along b.", "Its free electrons move almost only along one direction. Such a metal often opens a gap by a Peierls distortion, which needs a larger cell or less symmetry than the relaxation allows."]}, "run_times": {"this_property": ["r²SCAN single point with independent-particle optics (9 atoms, 432 k-points, 66 empty bands, k·p interpolation between the k-points): 36 min on 4 vCPUs (AMD EPYC)."]}}